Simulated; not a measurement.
{"formula": "Sc2MgAu2Zn2Al", "space_group": "P-4m2", "property": "Mössbauer parameters", "of": {"nucleus": "197Au"}, "method": {"name": "r²SCAN", "program": "dft", "known_error": "Those of linear gold(I) were 11 to 38% too small, and those of square-planar gold(III) up to 1.9 mm/s off, most of all where the measured one is near zero."}, "notes": ["Spin–orbit coupling is left out, which can move the gradients at and beside Au. In our tests it moved some heavy elements' by next to nothing, and Bi's in Bi₂Se₃ by over half.", "The line was fitted to shifts from −1.47 to +2.45 mm/s, so one outside that range may be further off."], "structure": {"cell": {"a": 4.594, "c": 6.553}, "sites": [["Sc", "1a", 0, 0, 0], ["Sc", "1c", 0.5, 0.5, 0.5], ["Mg", "1b", 0.5, 0.5, 0], ["Au", "2g", 0, 0.5, 0.2591], ["Zn", "2g", 0, 0.5, 0.746], ["Al", "1d", 0, 0, 0.5]], "relaxed_in": "r²SCAN", "starting_structure": "a calculated one from the Open Quantum Materials Database"}, "values": {"sites": {"Au": {"isomer_shift_mm_per_s": null, "quadrupole_splitting_mm_per_s": 0.24, "Vzz_1e21_V_per_m2": 2.17, "asymmetry": 0.38, "Vzz_axis": "at right angles to c"}}}, "ground_state": {"method": "r²SCAN", "program": "dft", "energy_above_hull_meV_per_atom": 41, "magnetic_order": "none"}, "notes_on_the_results": {"notes": ["The parameters are for atoms at rest. Velocities are for the γ ray of 77.3 keV. The splitting has the sign of eQVzz, for the ground level's tabulated quadrupole moment Q of +547 mb (Stone, IAEA, INDC(NDS)-0833, 2021).", "At Au the isomer shift comes out as +4.96 mm/s.", "By Löwdin's projections in the DFT code, Au's d orbitals hold 9.62 electrons, and dxy + dx²−y² − (dxz + dyz)/2 − dz² is −0.02, with z along the axis of Vzz. These counts move charge from anions to cations, so they compare only between sites with like neighbours, and to about 0.03 electron. A positive imbalance makes Vzz more positive, but uneven p orbitals, which aren't counted, often outweigh it.", "The isomer shift is against a source in Pt, from the density at the nucleus by a straight line that is fitted to the measured shifts of 12 sites. It misses those by nearly a fifth of their range, so the shift isn't given as a value."]}, "run_times": {"this_property": ["r²SCAN single point with electric field gradients (8 atoms, 2,916 k-points): 74 s on 4 vCPUs (Intel Xeon).", "r²SCAN single point with electric field gradients on a coarser k-mesh as a check (8 atoms, 1,372 k-points): 66 s on 4 vCPUs (Intel Xeon).", "r²SCAN single point (8 atoms, 640 k-points): 42 s on 4 vCPUs (AMD EPYC).", "Together these used 12 vCPU-minutes."]}}